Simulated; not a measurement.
{"formula": "BaMo3Te3", "space_group": "P6_3/m", "property": "electric field gradients and quadrupole couplings", "method": {"name": "r²SCAN+rVV10", "program": "dft", "known_error": "In our tests on 74 crystals, 83 quadrupole couplings of various elements lay typically 10% from the measured ones, and within 25% four times in five, though small ones can be far off."}, "notes": ["The gradients are for atoms at rest. Vzz is the tensor's principal value of largest size. A coupling is the size of eQVzz/h, for the isotope's tabulated quadrupole moment Q (Stone, IAEA, INDC(NDS)-0833, 2021).", "Spin–orbit coupling is left out, which can move the gradients at and beside Te. In our tests it moved some heavy elements' by next to nothing, and Bi's in Bi₂Se₃ by over half."], "caution": "Some of these results are doubtful; see the notes after them.", "values": {"sites": {"Ba": {"Vzz_1e21_V_per_m2": 2.06, "asymmetry": 0.0, "Vzz_axis": "along c", "isotope": "137Ba", "quadrupole_coupling_size_MHz": 11.8, "highest_NQR_line_MHz": 5.89}, "Mo": {"Vzz_1e21_V_per_m2": -6.89, "asymmetry": 0.98, "isotope": "95Mo", "quadrupole_coupling_size_MHz": 3.66, "highest_NQR_line_MHz": 0.973}, "Te": {"Vzz_1e21_V_per_m2": -15.5, "asymmetry": 0.81}}}, "structure": {"cell": {"a": 9.567, "c": 4.581}, "sites": [["Ba", "2c", "1/3", "2/3", 0.25], ["Mo", "6h", 0.032, 0.1728, 0.25], ["Te", "6h", 0.374, 0.3077, 0.25]], "relaxed_in": "r²SCAN+rVV10", "starting_structure": "a calculated one from the Open Quantum Materials Database"}, "ground_state": {"method": "r²SCAN+rVV10", "program": "dft", "energy_above_hull_meV_per_atom": 52, "magnetic_order": "none"}, "notes_on_the_results": {"notes": ["At Mo and Te, a coarser mesh of k-points may change the gradient by up to a quarter, or by 0.04 × 10²¹ V/m² where it is small.", "Where the asymmetry is near 1, Vzz's sign and axis say little."]}, "run_times": {"this_property": ["r²SCAN+rVV10 single point with electric field gradients, 2 runs (14 atoms): 11 s (297 k-points) and 19 s (686 k-points) on 16 vCPUs (AMD EPYC)."]}}